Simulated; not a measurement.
{"formula": "Li13In3", "space_group": "Fd-3m", "property": "orbital make-up of the electronic states", "method": {"name": "r²SCAN, with Löwdin's projections of the states", "program": "our DFT code", "known_error": "In our tests on 61 crystals, our DFT code and VASP agreed within 0.05 eV on a centre and 1 point on a share nine times in ten, but another choice of orbitals often changes a share by 10 to 60% of itself, and typically moves a centre by 0.1 eV, or by 0.3 for an early metal's d and 0.7 for a metal's p."}, "notes": ["Our DFT code projects the states on free atoms' orbitals, made orthogonal by Löwdin's method, and our own script averages over energy, so counts and shares are approximate.", "A shell's centre is the mean energy of the middle 80% of its filled states, over all its element's atoms, and its marks are the means around their 10% and 90% points. Its count includes its share of the bonds, so a formally empty shell has one too.", "Energies are from the Fermi level, and states are counted down to −17 eV. A shell may have gaps between its marks, so its centre is a mean and needn't be a level. Weight in a distant band can pull a mark far out, and the centre too.", "Densities of states are of both spins, and are converged to about 5%, except beside narrow peaks and in dips. Those at the Fermi level are averaged over about 0.1 eV, so beside a steep edge they take in its tail.", "These states are calculated without spin–orbit coupling, which would split In 5p."], "caution": "Some of these results are doubtful; see the notes after them.", "structure": {"origin_choice": 2, "cell": {"a": 13.284}, "sites": [["Li", "8a", 0.125, 0.125, 0.125], ["Li", "16d", 0.5, 0.5, 0.5], ["Li", "32e", 0.2442, 0.2442, 0.2442], ["Li", "48f", 0.3778, 0.125, 0.125], ["In", "8b", 0.375, 0.375, 0.375], ["In", "16c", 0, 0, 0]], "relaxed_in": "r²SCAN", "starting_structure": "a calculated one from the Materials Project"}, "values": {"filled_shells": {"In 5s": {"electrons_per_atom": 1.4, "centre_eV": -5.37, "lower_mark_eV": -6.1, "upper_mark_eV": -2.6}, "In 5p": {"electrons_per_atom": 3.4, "centre_eV": -1.32, "lower_mark_eV": -2.6, "upper_mark_eV": -0.4}}, "states_at_the_fermi_level_per_eV_per_atom": 0.15, "mean_states_per_eV_per_atom_in_ranges_from_the_fermi_level": {"−1.5 to 0 eV": 0.36, "−0.3 to 0 eV": 0.1, "0 to 0.3 eV": 0.31, "0 to 1.5 eV": 0.3}, "shares_at_the_fermi_level_percent": {"In 5p": 55, "In 5s": 4, "the rest": 41}, "states_at_the_fermi_level_per_eV_per_atom_of_its_element": {"In 5s": 0.029, "In 5p": 0.44}}, "ground_state": {"method": "r²SCAN", "program": "our DFT code", "energy_above_hull_meV_per_atom": 0, "magnetic_order": "none"}, "notes_on_the_results": {"notes": ["Within 1.5 eV of the Fermi level the density of states, per eV and atom and averaged over about 0.1 eV, is highest (0.61) at −0.50 eV. It stays above half of that from −1.48 to −0.33 eV. Within 1.5 eV of the Fermi level it is lowest (0.081) at −0.15 eV.", "The rest of the states lies in shells that aren't named, such as most elements' outer s, or in no orbital, as between the atoms. At the Fermi level it is so large that the named shells are a poor description. Most metals' empty p shells aren't projected on, so their neighbours' counts and shares take in part of that weight."]}, "run_times": {"this_property": ["Our DFT code, r²SCAN single point with density of states (32 atoms, 5×5×5 k-mesh, 9×9×9 k-mesh for the density of states): 21 s on 16 vCPUs (AMD EPYC)."]}}